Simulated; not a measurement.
{"step": "CH3NH* → CH3* + NH*", "face": "C54-TiSi₂(111)", "about": "Part of a network of reactions for the thermal atomic layer deposition of TiSi2 on itself. The slab was cut from the crystal at rev-vdW-DF2's lattice (a = 4.805, b = 8.267, c = 8.541 Å), and is 6.9 Å thick, with its lowest 42% of atoms held and Si outermost. In rev-vdW-DF2 it had the lowest surface energy of 26 endings of 9 low-index faces that aren't polar, each in its smallest cell, at chemical potentials midway between those of the film's equilibria with its two neighbouring solids. In rev-vdW-DF2's tests of this slab with Cl, CO and an adatom, a finer k-mesh than the energies' moved an energy of adsorption by up to 0.01 eV (1.1%), a wider cell (where the site was the same) by 0.006 eV (0.5%), and more held layers by 0.04 eV (3.5%), where the percentages are of those energies' mean size. The film is taken to be this form of the crystal, though it may grow in another, or be amorphous.", "method": "Plane-wave PAW DFT in our DFT code. rev-vdW-DF2 made the structures and vibrations, from starts that learned potentials proposed, and r²SCAN+rVV10, optB88-vdW and RPBE are single points on those structures. optB88-vdW is close kin to rev-vdW-DF2, so their agreement shows little, and RPBE has no dispersion, so it binds large fragments too weakly. A star marks what is adsorbed. Each fragment is alone in its cell on a clean face, where a film that grows is crowded and rough. Energies are electronic, with no zero-point energy unless they say so. The slab is Ti24Si48, with its lowest 30 atoms held, in a cell of 1.36 nm² by 22.5 Å, with a dipole correction. Its k-mesh is 2×2 shifted for structures and 3×3 for energies, which are extrapolated from a Gaussian smearing of 0.2 eV. Each energy had a search for lower electronic states. rev-vdW-DF2's also tested for a magnet, and the other methods have spin only where it found one. Wavenumbers are with the slab held still, so by the reduced mass the stretch of a bond to one of its atoms is too low, by up to about half where that atom is much the lighter. Reactants and products are each at their lowest found, and apart, from runs that aren't among those timed here. Atoms count as bonded within 1.22 times the sum of their covalent radii plus 0.1 Å, and hollows of different stacking aren't told apart.", "search": "The learned potential PET-MAD began 18 scans and 40 guesses with the bonds half made, and refined the lowest, which it also tried at 24 other places. Another learned potential climbed from 32 copies of the lowest tops. DFT tried 2 of the lowest paths, and a lower one may exist. Moves between sites and conformers are taken to be faster than the step. One calculator jumped between all these structures, which is the likely cause of any warning on its trajectory's energy.", "known_errors": ["Against 15 barriers of small molecules on Ru, Rh, Ir and NiAl, derived from measurements (three are those of functionals that match molecular beams, one of them RPBE), the mean absolute error was 0.41 eV (46% of the mean size) in rev-vdW-DF2, 0.50 (55%) in r²SCAN+rVV10, 0.35 (39%) in optB88-vdW and 0.16 (18%) in RPBE. On average rev-vdW-DF2 put the 7 from the gas 0.56 eV (77%) too low, the 5 splittings on the surface 0.29 eV (31%) too low and the 3 recombinations 0.28 eV (22%) too high. In rev-vdW-DF2, 29 differences between them of over 0.2 eV (0.87 on average) were 58% off, and 86% had the right sign. So rev-vdW-DF2 missed our pass mark (0.2 eV and 25%, with differences under 50% off and 85% right in sign). RPBE met it. Trends between faces are barely tested. No measured case had a halogen, a precursor or a large ligand, or was on Mo or a silicide.", "A random 162 steps were searched again on PET-MAD alone, about three times as hard and from another seed. In rev-vdW-DF2 its top was over 0.1 eV lower (about 14% of a typical barrier) in 24, and that much higher in 11. Only 10 of the lower ones were converged saddles that lead to the products, and those were at most 0.5 eV lower.", "As a test of the program alone, VASP made r²SCAN+rVV10 single points on the same structures for 1099 steps of smaller fragments without spin. Its barriers differed from our DFT code's by a mean 0.004 eV (0.6% of their mean size), and by at most 0.03."], "outcome": "The top is a saddle that was converged on DFT's forces, with a negative curvature along its mode. DFT relaxations from its two sides gave the structures before and after it. Those could stop at 0.05 eV/Å, so either may be a shelf and no true minimum.", "top_above_the_reactants_eV": {"rev-vdW-DF2": 1.83, "r²SCAN+rVV10": 1.99, "optB88-vdW": 1.81, "RPBE": 1.85, "range": "0.18 eV, 10% of their mean size (0.18 eV without RPBE)"}, "reaction_energy_eV": {"rev-vdW-DF2": -0.29, "r²SCAN+rVV10": -0.31, "optB88-vdW": -0.29, "RPBE": -0.17, "range": "0.14 eV, 53% of their mean size (0.02 eV without RPBE)", "signs": "agree"}, "rates": {"about": "By transition-state theory, at kT/h over the highest in free energy of the top and the two sides, with no tunnelling, diffusion or count of equivalent paths. Where two fragments meet, a constant is per site, and is to be multiplied by both coverages. The adsorbate's atoms vibrate harmonically on a rigid slab, with imaginary modes and those under 50 cm⁻¹ raised to that, which understates the entropy of what is loosely bound.", "°C": [200, 300, 400], "forward": {"rev-vdW-DF2_zero_point_change_to_the_top_eV": -0.14, "rev-vdW-DF2_prefactor_over_the_top_at_300_°C_per_s": "1.8e+13", "log10_rate_constant_per_s": {"rev-vdW-DF2": [-4.8, -1.5, 0.8], "r²SCAN+rVV10": [-6.5, -3.0, -0.5], "optB88-vdW": [-4.6, -1.4, 0.9], "RPBE": [-5.1, -1.8, 0.5], "range": [1.9, 1.6, 1.4], "range_without_RPBE": [1.9, 1.6, 1.4]}}, "backward": {"rev-vdW-DF2_zero_point_change_to_the_top_eV": -0.03, "rev-vdW-DF2_prefactor_over_the_top_at_300_°C_per_s": "2.7e+13", "log10_rate_constant_per_s": {"rev-vdW-DF2": [-8.8, -4.9, -2.1], "r²SCAN+rVV10": [-10.8, -6.5, -3.5], "optB88-vdW": [-8.7, -4.7, -2.0], "RPBE": [-7.9, -4.1, -1.4], "range": [2.9, 2.4, 2.1], "range_without_RPBE": [2.1, 1.8, 1.5]}}}, "in_rev-vdW-DF2": {"apart": {"CH3NH*": "N to 1 Si and 1 Ti", "CH3*": "C to 1 Si", "NH*": "N to 2 Si and 1 Ti"}, "along_the_path": {"before": {"eV_against_the_top_on_the_structures_mesh": -1.83, "parting_C1–N5_Å": 1.48, "bonded": "N to 1 Si and 1 Ti"}, "top": {"eV_against_the_top_on_the_structures_mesh": 0.0, "parting_C1–N5_Å": 2.08, "bonded": "C to 1 Si; N to 1 Si and 1 Ti"}, "after": {"eV_against_the_top_on_the_structures_mesh": -2.42, "parting_C1–N5_Å": 2.95, "bonded": "C to 1 Si; N to 1 Si and 2 Ti"}}, "at_the_top": {"bonds_to_the_slab_Å": {"C1–Si(s)": [2.34], "N5–Si(s)": [1.74], "N5–Ti(s)": [2.07]}, "own_bonds_Å": {"C1–H2": 1.09, "C1–H3": 1.1, "C1–H4": 1.09, "N5–H6": 1.02}, "bader_charge_e": -1.05, "bader_charges_e": {"C1": -0.16, "H2": 0.06, "H3": 0.06, "H4": 0.04, "N5": -1.44, "H6": 0.39}, "work_function_eV": {"clean": 4.68, "with_it": 4.27}, "d_band_centre_of_the_bonded_atoms_when_clean_eV": 1.13, "largest_move_of_a_slab_atom_Å": 0.58, "wavenumbers_cm-1": "606i 91 130 141 239 364 614 650 715 760 860 1061 1349 1393 2958 3088 3109 3397", "structure_Å": "C1 0.00 0.00 2.21; H2 0.43 0.89 2.68; H3 0.78 -0.68 1.85; H4 -0.79 -0.47 2.81; N5 -0.72 1.29 0.75; H6 -1.38 1.78 1.36; Si(s) -1.09 -0.31 0.17; Ti(s) 0.34 1.85 -0.93"}}, "notes_on_the_results": {"doubts": ["The minimum just after the top lies 0.30 eV below the products apart, so the way back from there is that much higher."]}, "run_times": ["a search for a fragment's poses with the learned potential PET-MAD (78 atoms): 123 s on 16 vCPUs (AMD EPYC).", "a search for a step's saddles with the learned potential PET-MAD (78 atoms): 860 s on 16 vCPUs (AMD EPYC).", "rev-vdW-DF2 search for a saddle and its ends in our DFT code, with the learned potential PET-MAD choosing the steps (78 atoms): 520 s on 16 vCPUs (AMD EPYC).", "rev-vdW-DF2 relaxation of a slab in our DFT code (72 atoms): 25 s on 16 vCPUs (AMD EPYC).", "rev-vdW-DF2 single point on a slab in our DFT code, with a search for lower electronic states, 3 runs (72 to 78 atoms): 15 to 320 s each on 16 vCPUs (AMD EPYC).", "r²SCAN+rVV10 single point on a slab in our DFT code, with a search for lower electronic states, 2 runs (72 to 78 atoms): 68 to 162 s each on 16 vCPUs (AMD EPYC).", "optB88-vdW single point on a slab in our DFT code, with a search for lower electronic states, 2 runs (72 to 78 atoms): 23 to 60 s each on 16 vCPUs (AMD EPYC).", "RPBE single point on a slab in our DFT code, with a search for lower electronic states, 2 runs (72 to 78 atoms): 31 to 37 s each on 16 vCPUs (AMD EPYC).", "searches for saddles and their ends with a learned potential, and not DFT (78 atoms): 26 s on one shared H100.", "rev-vdW-DF2 force constants of an adsorbate by finite differences in our DFT code (78 atoms): 587 s on 16 vCPUs (AMD EPYC)."]}